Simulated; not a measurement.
{"formula": "AcRh(BO3)2", "space_group": "R-3", "property": "band gap", "method": {"name": "HSE06, without phonons or spin–orbit coupling, but for the values that name the coupling", "program": "dft", "known_error": "In our tests on 13 compounds of Ru, Rh or Os without moments, to which it gave under 2.3 eV, HSE06's gap was always wider than the measured one, by 0.35 eV on average."}, "notes": ["If this gap lies between the filled and the empty d levels of Rh, excitations within that shell can absorb light far below it.", "The change that spin–orbit coupling makes to the gap is from HSE06 made self-consistent with it.", "Coordinates of k are in the reciprocal axes of the conventional cell."], "values": {"band_gap_eV": 3.8, "gap_type": "indirect", "valence_top_at": "zone-boundary point k = (0.5, 0, 0.5)", "conduction_bottom_at": "zone-boundary point k = (0, 0.5, 1)", "least_direct_gap_eV": 4.0, "least_direct_gap_at": "zone-boundary point k = (0, 0.5, 1)", "band_gap_with_spin_orbit_eV": 3.78, "least_direct_gap_with_spin_orbit_eV": 3.98}, "structure": {"cell": {"a": 4.952, "c": 16.695}, "sites": [["Rh", "3a", 0, 0, 0], ["Ac", "3b", 0, 0, 0.5], ["B", "6c", 0, 0, 0.2668], ["O", "18f", 0.0346, 0.4175, 0.4053]], "relaxed_in": "r²SCAN", "starting_structure": "a calculated one from the Alexandria database"}, "ground_state": {"method": "r²SCAN", "program": "dft", "energy_above_hull_meV_per_atom": 50, "band_gap_eV": 2.22, "band_gap_with_spin_orbit_eV": 2.2, "magnetic_order": "none"}, "run_times": {"this_property": ["HSE06 single point with band energies, 2 runs (10 atoms): 14 s (36 k-points, bands at 1 k-point) and 21 s (81 k-points, bands at 3 k-points) on 16 vCPUs (Intel Xeon).", "HSE06+SOC single point with band energies (10 atoms, 36 k-points, bands at 1 k-point): 1.8 min on 32 vCPUs (Intel Xeon).", "Together these used 66 vCPU-minutes."]}}